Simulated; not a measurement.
{"material": "amorphous Ti₃₀Cu₂₀Ni₂₀Nb₁₅Zr₁₅", "nominal_atomic_percent": {"Cu": 20.0, "Nb": 15.0, "Ni": 20.0, "Ti": 30.0, "Zr": 15.0}, "how_its_cells_were_made": "The learned potential PET-MAD-S 1.6 cooled 6 melts of about 100 atoms (starting temperature 1800 to 2300 K) at 14 to 18 K/ps, with its pressure corrected to DFT's, to 45% of their starting temperature, and then to 300 K in a few ps. VASP, in r²SCAN at one k-point, without spin, then relaxed each glass's atoms and volume at 0 K. So fast a quench leaves more disorder than a real glass has, and the composition may really crystallise or unmix.", "cell": "Number 6 of 6. One cell's values scatter about the glass's.", "atoms_in_the_cell": {"Cu": 21, "Nb": 15, "Ni": 20, "Ti": 30, "Zr": 15}, "structure": {"method": "A learned potential's quench, relaxed in r²SCAN by VASP.", "cubic_cell_side_angstrom": 11.658, "positions_angstrom": {"Cu": [[1.85, 6.88, 6.45], [11.34, 8.16, 0.85], [1.5, 2.01, 5.19], [5.05, 1.89, 0.6], [11.49, 8.06, 7.53], [7.59, 4.45, 4.46], [10.3, 0.31, 9.51], [0.14, 10.07, 2.98], [9.32, 3.12, 5.66], [9.42, 5.47, 6.02], [2.09, 6.07, 4.14], [10.68, 10.15, 11.18], [3.56, 7.73, 5.01], [9.63, 3.21, 3.23], [11.42, 2.99, 6.96], [4.34, 6.88, 10.53], [1.48, 4.08, 9.0], [0.42, 2.73, 2.45], [1.39, 8.79, 4.8], [3.16, 0.17, 8.93], [10.23, 8.01, 3.12]], "Nb": [[2.62, 5.02, 11.08], [5.6, 3.48, 2.82], [5.52, 4.34, 11.35], [5.07, 5.68, 4.8], [10.93, 2.86, 9.62], [6.55, 3.74, 8.74], [4.93, 10.29, 7.8], [4.19, 10.83, 1.61], [2.85, 3.03, 1.31], [3.6, 0.91, 6.21], [8.26, 11.03, 11.05], [4.48, 7.7, 7.71], [8.74, 8.22, 10.98], [7.33, 11.5, 8.52], [8.9, 6.7, 8.52]], "Ni": [[1.48, 1.86, 10.0], [6.31, 10.82, 3.36], [1.27, 10.25, 0.58], [7.86, 8.1, 2.24], [9.75, 5.49, 3.45], [5.84, 8.42, 5.5], [7.43, 2.17, 6.95], [0.95, 11.06, 9.79], [0.72, 3.51, 11.65], [8.81, 10.53, 6.48], [1.27, 11.19, 5.31], [6.55, 6.54, 9.42], [6.67, 5.85, 2.59], [8.65, 11.55, 4.13], [5.4, 1.33, 8.01], [11.28, 10.8, 7.48], [9.37, 7.98, 6.26], [4.39, 8.22, 0.83], [9.21, 1.36, 1.86], [1.98, 7.37, 11.62]], "Ti": [[6.47, 9.63, 0.88], [2.63, 0.5, 11.53], [2.13, 6.83, 8.96], [6.84, 5.73, 6.79], [4.67, 1.27, 3.63], [10.17, 3.7, 0.71], [4.53, 5.27, 8.47], [9.57, 9.56, 8.67], [7.25, 8.69, 7.3], [1.07, 1.02, 7.68], [7.99, 6.91, 4.43], [5.41, 3.16, 5.9], [10.79, 9.77, 5.37], [5.52, 8.16, 3.1], [9.3, 6.38, 1.32], [11.47, 5.52, 7.58], [0.44, 8.66, 9.98], [7.57, 1.92, 4.22], [7.92, 9.42, 4.46], [6.4, 11.65, 5.82], [9.55, 1.06, 7.21], [11.3, 6.94, 5.03], [8.31, 5.01, 10.74], [5.46, 11.65, 10.62], [6.29, 9.0, 9.89], [3.13, 3.62, 3.94], [6.97, 0.73, 1.69], [9.13, 3.93, 8.23], [6.5, 6.84, 0.38], [7.71, 3.85, 1.54]], "Zr": [[2.62, 4.18, 6.62], [3.95, 10.25, 4.63], [2.25, 8.53, 2.31], [2.02, 9.66, 7.38], [11.14, 5.9, 10.47], [3.32, 9.46, 10.45], [3.92, 2.61, 9.6], [10.83, 1.01, 4.37], [11.33, 0.87, 0.47], [9.37, 10.28, 1.93], [0.64, 5.63, 1.87], [8.04, 2.12, 10.56], [3.89, 5.82, 1.95], [1.97, 0.41, 2.9], [0.08, 4.23, 4.7]]}}, "density": {"method": "The volume that VASP's r²SCAN gave after the learned potential's quench.", "known_error": "Against 31 measured amorphous metals it was 3% high on average, and its root-mean-square error in a change was 9%.", "g_per_cm3": 7.03}, "resistivity": {"method": "Calculated by the Kubo–Greenwood formula, in r²SCAN without spin, by our plane-wave PAW DFT code, at 500 eV on a shifted 3×3×3 mesh. The formula's delta function is broadened to a half-width of 0.1 eV at 1/e of its height. The conductivity is averaged over the axes. The structure is VASP's relaxed one, with no thermal motion, so the temperature enters only by the Fermi function. Spin–orbit coupling, localisation beyond the cell, and a real sample's impurities, voids and surfaces are left out.", "known_error": "It narrowly missed our bar on 93 measured amorphous metals with under 40% of Mn, Fe and Co. It was about 10% low on average, and the root-mean-square error of the logarithm was 26% (32% among films), against 53% for one constant. By a split made afterwards, the 71 that are based on transition metals give 21% against 28%, with 83% of clearly different pairs in the right order, where our bar is 85%. All ten that measure over 300 µΩ cm came out at 0.4 to 0.7 of that. Only one of the 93 held nitrogen, and none was a boride or phosphide of an early transition metal.", "at_300_k_microohm_cm": 157.0, "at_other_broadenings_microohm_cm": {"0.05 eV": 163.0, "0.2 eV": 157.0, "0.4 eV": 156.0}, "notes_on_the_results": {"cautions": ["Among the checked alloys that were calculated at 100 to 200 µΩ cm, one constant did as well as this method (22%), so a small difference from another such alloy may not be real."]}}, "density_of_states": {"method": "Our sums over the same levels, in r²SCAN without spin, by our plane-wave PAW DFT code, each broadened by exp(−x²/s²) with s = 0.15 eV, and counting both spins.", "known_error": "It wasn't checked against measurements. A measured Sommerfeld coefficient is larger than the bare one, by the electrons' coupling to vibrations and spins.", "at_the_fermi_level_per_ev_and_atom": 0.93}, "run_times": ["r²SCAN ground state and Kubo–Greenwood sums in our DFT code (101 atoms): 382 s on 16 vCPUs (AMD EPYC)."]}